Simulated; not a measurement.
{"fragment": "Ru(C6H6)", "formula": "RuC6H6", "covered_by": "Al*, 10 in the cell, or 9.3 a nm²", "abbreviations": {"C6H6": "benzene, C6H6"}, "face": "RuAl(100)", "about": "Part of a network of reactions for the thermal atomic layer deposition of RuAl on itself. The slab was cut from the crystal at rev-vdW-DF2's lattice (a = 2.993 Å), and is 8.8 Å thick, with its lowest 57% of atoms held and Al outermost. In rev-vdW-DF2 it had the lowest surface energy of 8 endings of 5 low-index faces that aren't polar, each in its smallest cell, at chemical potentials midway between those of the film's equilibria with its two neighbouring solids. In rev-vdW-DF2's tests of this slab with Cl, CO and an adatom, a finer k-mesh than the energies' moved an energy of adsorption by up to 0.02 eV (0.9%), a wider cell (where the site was the same) by 0.02 eV (0.9%), and more held layers by 0.02 eV (1.2%), where the percentages are of those energies' mean size.", "method": "Plane-wave PAW DFT in our DFT code. rev-vdW-DF2 made the structures and vibrations, from starts that learned potentials proposed, and r²SCAN+rVV10, optB88-vdW and RPBE are single points on those structures. optB88-vdW is close kin to rev-vdW-DF2, so their agreement shows little. RPBE has no dispersion, so it binds large fragments too weakly, to the slab and to each other. A star marks what is adsorbed. Energies are electronic, with no zero-point energy unless they say so. PET-MAD ran with D3 dispersion. The slab is Al48Ru36, with its lowest 48 atoms held, in a cell of 1.07 nm² by 27.5 Å, with a dipole correction. Its k-mesh is 2×2 shifted for structures and 3×3 for energies, which are extrapolated from a Gaussian smearing of 0.2 eV. Each energy had a search for lower electronic states. rev-vdW-DF2's also tested for a magnet, and the other methods have spin only where it found one. In a bond or a structure the slab's atoms are marked (s) and the layer's (l), and z is from the slab's highest atom under the layer alone. Atoms count as bonded within 1.22 times the sum of their covalent radii plus 0.1 Å, and hollows of different stacking aren't told apart. Wavenumbers are with the slab held still, so by the reduced mass the stretch of a bond to one of its atoms is too low, by up to about half where that atom is much the lighter. The layer is held still too, so the stretch of a heavy atom's bond to one of its light atoms can be several times too low. The layer serves as the surface. Its atoms stay near their places in the lowest arrangement found in which all touch the slab, and none of the slab's moves by over about 1.8 Å. Each energy is taken against that layer alone. Whatever the equation names is added to the whole layer. Whether such a layer would form, or last at a process's temperature, isn't tested here.", "the_layer_alone_in_rev-vdW-DF2": {"copies_by_their_bonds": {"Al to 4 Al": 10}, "contacts_of_bonding_length_between_copies": {"Al–Al": 17}}, "known_errors": ["Against 9 binding energies of H, O and small molecules on Ru, Rh and Ir, derived from measurements, the mean absolute error was 0.33 eV (29% of the mean size) in rev-vdW-DF2, 0.49 (43%) in r²SCAN+rVV10, 0.33 (29%) in optB88-vdW and 0.29 (25%) in RPBE. In rev-vdW-DF2, all of them were too strong. RPBE's error is mostly that of NH₃ and two alkanes, which it binds too weakly or not at all. In rev-vdW-DF2, 7 differences between them of over 0.2 eV (0.61 on average) were 25% off, and 100% had the right sign. So rev-vdW-DF2 missed our pass mark (0.2 eV and 25%, with differences under 50% off and 85% right in sign). Trends between faces are barely tested. No measured case had a halogen, a precursor or a large ligand, or was on Mo or a compound.", "In all 26 whole reactions that were checked against tabulated enthalpies (of metal halides, carbonyls and RuO₄), all four methods put the way from the gaseous precursor to the film too far uphill, by a mean 1.6 to 1.9 eV a molecule (47% to 57% of the mean size). Their spread doesn't show this error, and how it's shared among the steps is unknown.", "That check is of clean faces. Among spectators only two values were checked, water's binding among O on Ru and CO's barrier to burning among O on Rh (with 0.44 of a layer, against the measured 0.5), and the mean absolute error was 0.18 eV (20% of the mean size) in rev-vdW-DF2, 0.33 (37%) in r²SCAN+rVV10, 0.18 (21%) in optB88-vdW and 0.27 (30%) in RPBE. These are too few for a pass.", "A lower arrangement may exist. A fragment that is no step's reactant has seldom had such a start.", "Of 161 random states and tops on covered faces, a search twice as long from another seed found one lower by over 0.1 eV for 29 (18%), by 1.12 eV at most, and only a higher one for 25. It found one for 1 of the 2 that had none.", "In 14 random cases with no spin in the narrower cells, VASP's r²SCAN+rVV10 gave the saddles' heights over their two ends within 0.008 eV of this program's on average (1.0% of their mean size), and 0.04 eV at worst."], "search": "The learned potential PET-MAD relaxed 112 starts, and then 96 changes to the lowest. Another learned potential relaxed the lowest again, with more starts. DFT relaxed 5 of the proposed structures.", "reaction": "Ru(solid) + 6 CH4(g) → Ru(C6H6)* + 9 H2(g)", "its_energy_eV": {"covered": {"rev-vdW-DF2": 4.73, "r²SCAN+rVV10": 5.14, "optB88-vdW": 4.71, "RPBE": 6.1, "range": "1.39 eV, 27% of their mean size (0.43 eV without RPBE)", "signs": "agree"}, "clean": {"rev-vdW-DF2": 5.6, "r²SCAN+rVV10": 6.51, "optB88-vdW": 5.49, "RPBE": 6.81}}, "rise_from_the_clean_face_eV": {"rev-vdW-DF2": -0.87, "r²SCAN+rVV10": -1.37, "optB88-vdW": -0.78, "RPBE": -0.71, "range": "0.66 eV, 71% of their mean size (0.59 eV without RPBE)", "signs": "agree"}, "in_rev-vdW-DF2": {"bonded": "Ru to 5 Al", "bonded_on_the_clean_face": "Ru to 4 Al and 1 Ru", "bonds_to_the_slab_Å": {"Ru1–Al(l)": [2.56, 2.56, 2.56, 2.56], "Ru1–Al(s)": [3.01]}, "own_bonds_Å": {"Ru1–C2": 2.3, "Ru1–C4": 2.27, "C2–C4": 1.42, "Ru1–C6": 2.27, "C4–C6": 1.43, "Ru1–C8": 2.3, "C6–C8": 1.42, "Ru1–C10": 2.27, "C8–C10": 1.42, "Ru1–C12": 2.27, "C2–C12": 1.42, "C10–C12": 1.43}, "bader_charge_e": -1.85, "bader_charges_e": {"Ru1": -1.75, "C2": -0.07, "C4": -0.07, "C6": -0.08, "C8": -0.07, "C10": -0.07, "C12": -0.08}, "work_function_eV": {"the_layer_alone": 4.19, "with_it": 3.25}, "wavenumbers_cm-1": "39 63 66 130 140 149 279 287 290 388 396 583 586 599 772 857 858 908 913 942 961 982 985 1000 1125 1127 1132 1314 1360 1420 1425 1476 1486 3079 3084 3087 3093 3095 3099", "structure_Å": "Ru1 0.00 0.00 3.02; C2 0.30 -1.39 4.83; H3 0.53 -2.46 4.84; C4 1.35 -0.44 4.79; H5 2.39 -0.77 4.77; C6 1.05 0.96 4.79; H7 1.86 1.69 4.77; C8 -0.30 1.39 4.83; H9 -0.53 2.46 4.84; C10 -1.35 0.44 4.79; H11 -2.39 0.77 4.77; C12 -1.05 -0.96 4.80; H13 -1.85 -1.69 4.77; Al(s) 0.00 0.00 0.02; Al(l) -0.50 2.15 1.71; Al(l) 2.11 0.58 1.69; Al(l) 0.50 -2.15 1.71; Al(l) -2.11 -0.58 1.69"}, "run_times": ["a search for a fragment's layers with the learned potential PET-MAD (108 atoms): 731 s on 16 vCPUs (AMD EPYC).", "anneals by molecular dynamics, and relaxations with a learned potential, and not DFT (94 atoms): 96 s on one shared H100.", "relaxations with a learned potential, and not DFT, 2 runs (94 to 107 atoms): 1 to 20 s each on one shared H100.", "rev-vdW-DF2 relaxation of a slab in our DFT code, 9 runs (94 to 107 atoms): 45 to 365 s each on 16 vCPUs (AMD EPYC, Intel Xeon).", "rev-vdW-DF2 single point on a slab in our DFT code, with a search for lower electronic states, 4 runs (94 to 107 atoms): 30 to 567 s each on 16 vCPUs (AMD EPYC, Intel Xeon).", "a search for a fragment's poses with the learned potential PET-MAD (107 atoms): 954 s on 16 vCPUs (Intel Xeon).", "r²SCAN+rVV10 single point on a slab in our DFT code, with a search for lower electronic states, 2 runs (94 to 107 atoms): 227 to 392 s each on 16 vCPUs (Intel Xeon).", "optB88-vdW single point on a slab in our DFT code, with a search for lower electronic states, 2 runs (94 to 107 atoms): 35 to 48 s each on 16 vCPUs (AMD EPYC).", "RPBE single point on a slab in our DFT code, with a search for lower electronic states, 2 runs (94 to 107 atoms): 34 to 41 s each on 16 vCPUs (AMD EPYC).", "rev-vdW-DF2 force constants of an adsorbate by finite differences in our DFT code, 3 runs (107 atoms): 364 to 945 s each on 16 vCPUs (AMD EPYC, Intel Xeon)."]}